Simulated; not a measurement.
{"formula": "Rb2PbPu3O12", "space_group": "R-3m", "property": "magnetic ground state among collinear orders", "method": {"name": "r²SCAN", "program": "dft", "known_error": "On compounds of Ce, Yb and the actinides in our tests, it told rightly whether a magnet has a net moment or is an antiferromagnet in 29 of 41, and gave moments to 30 of 43 that have no magnetic order."}, "notes": ["The moments are spins alone, and a site's is that within a sphere whose radius is about 0.4 of its atom's shortest bond.", "A label such as O1 counts that element's sites, in the structure's order.", "The values with spin–orbit coupling rest on a further run, with no atom moved and the spins started along c. All the others leave it out. A small change in an actinide's spin doesn't show that the coupling matters little.", "A partly filled 5f shell has several states in r²SCAN, and a calculation can end in one that is up to 0.1 eV per atom above the lowest, with another gap and another ranking of the magnetic orders.", "The moments on plutonium are the spins alone, without the orbital moment, which opposes the spin and is usually as large or larger. The real moments on plutonium, and their order, may be quite different, or they may vanish.", "r²SCAN puts the filled 5f levels of plutonium too high and the empty ones too low, so the real gap may be much wider than r²SCAN's, as it was by 1.5 to 2 eV in our tests of three dioxides.", "The ground state's band edges weren't searched for again with spin–orbit coupling, so its gap with that may be too wide. The ground state's two gaps alone don't show whether spin–orbit coupling has inverted the bands.", "With spin–orbit coupling a gap in r²SCAN is usually too narrow, unless the bands are inverted, so it needn't be nearer the real one than the gap without."], "caution": "Some of these results are doubtful; see the notes after them.", "structure": {"cell": {"a": 8.023, "c": 16.638}, "sites": [["Rb", "6c", 0, 0, 0.395], ["Pb", "3a", 0, 0, 0], ["Pu", "9d", 0.5, 0, 0.5], ["O", "18h", 0.1257, 0.8743, 0.143], ["O", "18h", 0.1443, 0.8557, 0.7257]], "relaxed_in": "r²SCAN", "starting_structure": "a calculated one from the Alexandria database"}, "values": {"magnetic_order": "antiferromagnetic", "kind_of_order_is_decided_in_this_method": false, "net_moment_μB_per_formula_unit": 0.0, "site_moments_μB": {"Pu": [1.68, -1.68, 1.02, -1.02], "O1": [0.07, -0.07, 0.03, -0.03, 0.0], "O2": [0.09, -0.09, 0.04, -0.04]}, "with_spin_orbit": {"sizes_of_spin_moments_μB": {"Pu": {"from": 0.97, "to": 1.56}}}, "without_it_on_the_same_k_points": {"sizes_of_spin_moments_μB": {"Pu": {"from": 1.02, "to": 1.68}}}, "list_of_orders_from_another_structure_or_filling": [{"order": "spins opposed in none of the Pu–Pu pairs at 4.00 Å, all at 6.01 Å and none at 6.93 Å", "energy_meV_per_magnetic_atom": -0.2}, {"order": "parallel spins", "energy_meV_per_magnetic_atom": 0}, {"order": "spins opposed in 2/3 of the Pu–Pu pairs at 4.00 Å, 1/3 at 6.01 Å and 2/3 at 6.93 Å", "energy_meV_per_magnetic_atom": 3.9}, {"order": "spins opposed in 2/3 of the Pu–Pu pairs at 4.00 Å, 2/3 at 6.01 Å and 2/3 at 6.93 Å", "energy_meV_per_magnetic_atom": 4.0}, {"order": "the ground state's order (spins opposed in 2/3 of the Pu–Pu pairs at 4.00 Å, 1/3 at 6.01 Å and 1/3 at 6.93 Å)", "energy_meV_per_magnetic_atom": 20}]}, "ground_state": {"method": "r²SCAN", "program": "dft", "energy_above_hull_meV_per_atom": 62}, "notes_on_the_results": {"notes": ["The lowest orders lie so close that the rougher and the final runs rank them differently, so the kind of order isn't decided.", "By their coarse meshes of k-points, the list's energies can be several meV off.", "The runs in the list of orders had another structure, spin state or filling of the orbitals than the ground state, so their energies don't measure the coupling of its spins.", "Spins are opposed in 2/3 of the Pu–Pu pairs at 4.01 Å. The spins form (110) layers 2.0 Å apart, two up and two down. The pairs that O bridges at over 140° are Pu–O–Pu at 4.01 Å (141°), 2/3 opposed.", "This is the lowest state found from seven collinear starts. The list's distances and energies, per Pu, are from rougher runs with fewer k-points, on the structure to which parallel spins first relaxed. With the two compared states relaxed and with the full k-points, this state lies 2.0 meV per Pu below parallel spins. The order that is lowest in the list has no final run to set against this one, so the pattern of the opposed spins is in doubt. The list leaves out further states, from +20 up.", "Parallel spins gain 50 meV per Pu by a distortion that changes the crystal's symmetry, to which an opposed order led, and the comparison allows for that. Much of that gain may come from another filling of the f orbitals, and not from the atoms' moves.", "In its magnetic order, a distortion strains the crystal by up to 1.9% and shifts atoms by up to 0.08 Å, which is averaged out in the structure that is given. Before that averaging, 2/3 of Pu has 6 O (2 at 1.82, 2 at 2.05 and 2 at 2.13 Å) and 1/3 has 6 O (2 at 1.81 and 4 at 2.20 Å)."]}}